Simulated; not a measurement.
{"formula": "BaSrFe2O6", "space_group": "P4/mmm", "property": "Bader charges", "method": {"name": "r²SCAN+U (U = 2.5 eV on Fe), with Bader's analysis of the density", "program": "our DFT code", "known_error": "In our tests on over 100 crystals, our DFT code's and VASP's mean charges of an element differed by 0.01 e in the median, and by about 0.3 e at most, in perchlorates, where our DFT code's match a calculation with all the electrons."}, "notes": ["A Bader charge is not an oxidation state: in a salt it's usually smaller, and in an alloy it also counts how the atoms share the space.", "Our own script averages the atoms' charges, and gives any maximum of the density on a bond between two like atoms of a non-metal or metalloid to those atoms.", "Electrons between the atoms, as in an electride, count as an atom's unless the density has a maximum there.", "The remaining notes are on the crystal's structure and ground state.", "r²SCAN+U can choose the wrong magnetic order, or give one to a crystal that really has none."], "caution": "The crystal's structure or ground state is in some doubt; see the notes after the results.", "structure": {"cell": {"a": 3.906, "c": 7.809}, "sites": [["Ba", "1a", 0, 0, 0], ["Sr", "1b", 0, 0, 0.5], ["Fe", "2h", 0.5, 0.5, 0.2546], ["O", "1c", 0.5, 0.5, 0], ["O", "1d", 0.5, 0.5, 0.5], ["O", "4i", 0, 0.5, 0.2595]], "relaxed_in": "r²SCAN+U (U = 2.5 eV on Fe)", "starting_structure": "a calculated one from the Alexandria database"}, "values": {"mean_charges_e": {"Ba": 1.58, "Sr": 1.64, "Fe": 1.95, "O": -1.19}, "mean_basin_volumes_Å3": {"Ba": 19.7, "Sr": 15.1, "Fe": 6.9, "O": 11.8}}, "ground_state": {"method": "r²SCAN+U", "program": "our DFT code", "energy_above_hull_meV_per_atom": 26, "magnetic_order": "ferromagnetic"}, "notes_on_the_results": {"notes": ["The remaining notes are on the crystal's structure and ground state.", "The Fe ions lie on a symmetry axis and, by a rough count from the net moment, may have their d level partly filled, and no run started from a Jahn–Teller distortion that alternates from ion to ion. So r²SCAN+U could have missed a gap that needs such a distortion, or an order of the orbitals or charges.", "The crystal comes out as a metal with its U, which suits insulators: a U favours moments, and an order of charges or orbitals that would open a gap can be missed."]}, "run_times": {"this_property": ["Our DFT code, r²SCAN+U single point with Bader charges (10 atoms, 784 k-points, spin-polarised): 21 s on 16 vCPUs (AMD EPYC)."]}}